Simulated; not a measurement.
{"formula": "C30H32N6O2", "space_group": "P-1", "property": "Bader charges", "method": {"name": "r²SCAN+rVV10, with Bader's analysis of the density", "program": "our DFT code", "known_error": "In our tests on over 100 crystals, our DFT code's and VASP's mean charges of an element differed by 0.01 e in the median, and by about 0.3 e at most, in perchlorates, where our DFT code's match a calculation with all the electrons."}, "notes": ["Sites are numbered by element in the order of the structure's list, and are given only where an element's atoms differ by 0.05 e or more.", "A Bader charge is not an oxidation state: in a salt it's usually smaller, and in an alloy it also counts how the atoms share the space.", "Our own script averages the atoms' charges, and gives any maximum of the density on a bond between two like atoms of a non-metal or metalloid to those atoms.", "The remaining notes are on the crystal's structure and ground state.", "In a crystal of molecules, the gap in r²SCAN+rVV10 was typically 35 to 45% narrower than by G₀W₀ in our tests."], "values": {"mean_charges_e": {"C": 0.14, "H": 0.04, "O": -1.17, "N": -0.55}, "charges_of_unlike_sites_e": {"C1": -0.03, "C2": -0.04, "C3": -0.03, "C4": -0.04, "C5": 0.02, "C6": 0.46, "C7": 0.08, "C8": 0.01, "C9": -0.04, "C10": 0.53, "C11": 0.46, "C12": -0.03, "C13": 0.39, "C14": 0.33, "C15": 0.01, "H1": 0.01, "H2": 0.01, "H3": 0.01, "H4": 0.05, "H5": 0.02, "H6": 0.11, "H7": 0.08, "H8": 0.05, "H9": 0.04, "H10": 0.01, "H11": 0.1, "H12": -0.01, "H13": 0.01, "H14": 0.05, "H15": 0.02, "H16": 0.17, "N1": -0.62, "N2": -0.09, "N3": -0.93}, "mean_basin_volumes_Å3": {"C": 9.9, "H": 6.8, "O": 13.0, "N": 12.7}}, "structure": {"cell": {"a": 5.918, "b": 7.623, "c": 14.193, "alpha": 101.85, "beta": 94.11, "gamma": 97.67}, "sites": [["C", "2i", 0.0235, 0.2005, 0.4471], ["C", "2i", 0.0677, 0.2505, 0.8088], ["C", "2i", 0.0814, 0.4023, 0.7683], ["C", "2i", 0.1078, 0.5698, 0.2876], ["C", "2i", 0.1329, 0.8752, 0.2057], ["C", "2i", 0.152, 0.0262, 0.1567], ["C", "2i", 0.186, 0.8194, 0.6254], ["C", "2i", 0.2969, 0.533, 0.0397], ["C", "2i", 0.3071, 0.696, 0.3063], ["C", "2i", 0.3193, 0.8488, 0.2662], ["C", "2i", 0.3305, 1.004, 0.6372], ["C", "2i", 0.33, 0.6686, 0.5966], ["C", "2i", 0.3442, 0.1248, 0.1324], ["C", "2i", 0.3824, 0.3724, 0.0414], ["C", "2i", 0.4157, 0.6618, 0.9982], ["H", "2i", 0.027, 0.8048, 0.4807], ["H", "2i", 0.1273, 0.0935, 0.4252], ["H", "2i", 0.1316, 0.3307, 0.4529], ["H", "2i", 0.1022, 0.4487, 0.3167], ["H", "2i", 0.1288, 0.8146, 0.6968], ["H", "2i", 0.1403, 0.5572, 0.0714], ["H", "2i", 0.2126, 0.2284, 0.8537], ["H", "2i", 0.2369, 0.5005, 0.7824], ["H", "2i", 0.2255, 0.1127, 0.65], ["H", "2i", 0.2319, 0.536, 0.5949], ["H", "2i", 0.3508, 0.7875, 0.9974], ["H", "2i", 0.3847, 0.6677, 0.5244], ["H", "2i", 0.4208, 0.0131, 0.573], ["H", "2i", 0.454, 0.674, 0.35], ["H", "2i", 0.483, 0.6875, 0.6477], ["H", "2i", 0.5251, 0.1204, 0.1448], ["O", "2i", 0.4942, 0.022, 0.719], ["N", "2i", 0.0363, 0.912, 0.8789], ["N", "2i", 0.0294, 0.2173, 0.0774], ["N", "2i", 0.2603, 0.2405, 0.0834]], "relaxed_in": "r²SCAN+rVV10", "starting_structure": "a measured one from the Crystallography Open Database"}, "ground_state": {"method": "r²SCAN+rVV10", "program": "our DFT code", "energy_above_hull_meV_per_atom": 207, "magnetic_order": "none"}, "notes_on_the_results": {"notes": ["The remaining notes are on the crystal's structure and ground state.", "Its volume ends 7% smaller than in the measured structure from which it began. The calculation leaves out thermal and zero-point expansion."]}, "run_times": {"this_property": ["Our DFT code, r²SCAN+rVV10 single point with Bader charges (70 atoms, 80 k-points): 41 s on 16 vCPUs (AMD EPYC)."]}}